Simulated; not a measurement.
{"formula": "CaH2P2O7", "space_group": "C2/c", "property": "lattice thermal conductivity", "of": {"temperature_K": 300}, "method": {"name": "the phonons' Boltzmann equation with three-phonon, four-phonon and isotope scattering, and wave-like tunnelling between branches, on forces from r²SCAN", "program": "The DFT code, and phono3py 4.13, with our own scripts for the force constants, the four-phonon rates and the isotopes' scattering", "known_error": "In our test of r²SCAN near 300 K on 44 crystals that are bonded in three dimensions, it lay typically 13% above single crystals' measured values and 50% above polycrystals', and one in ten was off by a factor of 2. None of those was a metal or a magnet, or held hydrogen. Our first tests had four-phonon rates from the quartic constants alone. With this record's method, on r²SCAN's or r²SCAN+rVV10's forces from the DFT code, 68 crystals' conductivities near 300 K lay a median of 12% above their measured values, and missed them by a factor of 1.3 on average. Most of those have no molecular ion."}, "notes": ["The crystal is taken as perfectly ordered, and any mixing of its elements on one kind of site, as in a solid solution, would usually lower the conductivity, and greatly if their masses differ widely.", "The conductivity is a mean over directions, for the perfect lattice as it is at 0 K, whether or not that survives to this temperature.", "The force constants were fitted to the forces in 70 randomly displaced supercells, with Born charges found by perturbation theory with r²SCAN.", "The strongest bonds set the cubic forces' share, which says little of a loosely held atom.", "The carriers' medians are weighted by the heat that each mode carries, and that of the free path needn't be the product of the other two. These medians follow whichever modes still carry the heat, so more scattering can raise them.", "The carriers' speed along a direction is only its part that way, and the figures that name no direction are of the mean.", "Branches are counted from the lowest at each wavevector.", "The phonons' mesh has 250 wavevectors, and a listed mode's share of the heat is that of all its equivalent wavevectors together. The modes nearest Γ also stand for the longer waves that the mesh misses, so their shares, and those of the lowest frequencies, depend on the mesh.", "Tunnelling between branches is in the conductivity, and is left out of the shares of the heat and of the medians.", "Hydrogen's zero-point motion is large, and its effect on the force constants is left out. In our test, r²SCAN gave LiH 1.5 times its measured conductivity, and NaH 3 times a pressed pellet's.", "An element's sites are numbered in the order in which the structure lists them.", "Wavevectors q are in the reciprocal axes of the conventional cell.", "The remaining notes are on the crystal's structure and ground state.", "The gap in r²SCAN is typically 20 to 30% too narrow, by our tests."], "values": {"conductivity_W_per_m_K": 3.6, "conductivity_by_axis_W_per_m_K": {"a": 4.5, "b": 3.4, "c": 3.5}, "principal_conductivities_W_per_m_K": [2.2, 3.4, 5.2], "isotopically_pure_conductivity_W_per_m_K": 3.6, "conductivity_in_100_nm_grains_W_per_m_K": 2.7, "conductivity_by_axis_within_one_100_nm_grain_W_per_m_K": {"a": 3.2, "b": 2.7, "c": 2.5}, "frequency_below_which_heat_is_carried_in_100_nm_grains_cm-1": {"50%": 68, "90%": 191}, "percent_of_heat_by_the_lowest_three_branches_in_100_nm_grains": 61, "lattice_thermal_diffusivity_mm2_per_s": 1.8, "isochoric_heat_capacity_MJ_per_m3_K": 1.96, "heat_carriers": {"median_free_path_nm": 27, "median_speed_km_per_s": 3.1, "median_lifetime_ps": 8.0, "percent_of_heat_capacity_that_carries_half_the_heat": 0.8}, "heat_carriers_along_the_best_direction": {"median_speed_km_per_s": 3.2, "median_lifetime_ps": 8.1, "percent_of_heat_capacity_that_carries_half_the_heat": 0.39}, "heat_carriers_along_the_worst_direction": {"median_speed_km_per_s": 2.0, "median_lifetime_ps": 9.7, "percent_of_heat_capacity_that_carries_half_the_heat": 0.33}, "frequency_below_which_heat_is_carried_cm-1": {"50%": 58, "90%": 144}, "percent_of_heat_by_frequency_cm-1": {"0 to 50": 42, "50 to 75": 26, "75 to 100": 12, "100 to 125": 8, "125 to 150": 3, "150 to 175": 1, "175 to 200": 1, "200 to 225": 1, "225 to 250": 1, "over 250": 5}, "percent_of_heat_by_branch": {"1": 26, "2": 22, "3": 23, "4": 5, "5": 3, "6": 6, "7 to 72": 16}, "modes_that_carry_the_most_heat": [{"branch": 3, "at": "q = (1/5, 0, 0)", "equivalent_wavevectors": 2, "frequency_cm-1": 58, "speed_km_per_s": 7.1, "lifetime_ps": 13, "percent_of_heat": 4.8}, {"branch": 3, "at": "q = (0, 0, 1/5)", "equivalent_wavevectors": 2, "frequency_cm-1": 34, "speed_km_per_s": 5.9, "lifetime_ps": 24, "percent_of_heat": 4.4}, {"branch": 2, "at": "q = (0, 1/5, 1/5)", "equivalent_wavevectors": 4, "frequency_cm-1": 39, "speed_km_per_s": 4.8, "lifetime_ps": 16, "percent_of_heat": 4.0}, {"branch": 1, "at": "q = (0, 1/5, 0)", "equivalent_wavevectors": 2, "frequency_cm-1": 25, "speed_km_per_s": 3.0, "lifetime_ps": 57, "percent_of_heat": 3.4}, {"branch": 2, "at": "q = (1/5, 1/5, 1/5)", "equivalent_wavevectors": 4, "frequency_cm-1": 46, "speed_km_per_s": 4.5, "lifetime_ps": 14, "percent_of_heat": 2.7}, {"branch": 1, "at": "q = (1/5, 0, 1/5)", "equivalent_wavevectors": 2, "frequency_cm-1": 39, "speed_km_per_s": 5.0, "lifetime_ps": 18, "percent_of_heat": 2.4}, {"branch": 1, "at": "q = (0, 1/5, 1/5)", "equivalent_wavevectors": 4, "frequency_cm-1": 31, "speed_km_per_s": 3.3, "lifetime_ps": 20, "percent_of_heat": 2.3}, {"branch": 2, "at": "q = (1/5, 0, 0)", "equivalent_wavevectors": 2, "frequency_cm-1": 34, "speed_km_per_s": 4.0, "lifetime_ps": 18, "percent_of_heat": 2.2}], "heat_capacity_weighted_anharmonic_linewidth_percent_of_frequency": 2.1, "cubic_forces_at_classical_thermal_displacements_percent_of_harmonic": 14, "four_phonon_percent_of_heat_carrying_phonons_scattering": 8, "tunnelling_percent_of_conductivity": 10}, "structure": {"cell": {"a": 7.355, "b": 8.094, "c": 9.81, "beta": 100.97}, "sites": [["Ca", "4a", 0, 0, 0], ["H", "8f", 0.2138, 0.293, 0.1509], ["P", "8f", 0.1643, 0.3849, 0.6907], ["O", "4e", 0, 0.5252, 0.25], ["O", "8f", 0.0918, 0.24, 0.6049], ["O", "8f", 0.1949, 0.1728, 0.174], ["O", "8f", 0.2433, 0.0206, 0.8755]], "relaxed_in": "r²SCAN", "starting_structure": "a calculated one from the Materials Project"}, "ground_state": {"method": "r²SCAN", "program": "dft", "energy_above_hull_meV_per_atom": 0, "magnetic_order": "none"}, "notes_on_the_results": {"notes": ["The isotopes' scattering is by Tamura's formula, with each atom's density of modes from our own sum over 13,888 wavevectors, in place of phono3py's widths.", "The four-phonon rates are our own sum of the golden rule. Beside the quartic constants, their amplitude has the cubic ones in second order, which cancel much of the quartic term where stiff bonds swing.", "Resonances, which the three-phonon rates already count, are subtracted from the four-phonon ones, and a rate that then falls below zero is set to zero.", "The direction of the lowest principal value lies 29° from the normal to a and b.", "The value along b is rough, since in the relaxation-time approximation it changes by 25% between a coarser mesh of phonons and this one.", "The conductivity would be 9% higher without four-phonon scattering, and unchanged in the relaxation-time approximation.", "Our own correction for the longest sound waves, which phono3py's mesh samples poorly, gives 16% of the conductivity.", "The grains' walls are taken to scatter every phonon. The conductivity in grains includes 0.37 W/(m K) of tunnelling, which was calculated again with the walls' scattering added to the modes' widths. The values by axis within one grain include tunnelling.", "Tunnelling isn't calculated again for the mean values without four-phonon scattering and with one isotope of each element, but is held at 0.36 W/(m K).", "By the fitted force constants, the lowest optical mode at Γ is 92 cm⁻¹, with 69% of its kinetic energy on O (24% on O4 and 23% on O3) and 30% on P; and the lowest mode of the waves that double the cell, at q = (1/2, 1/2, 0), is 50 cm⁻¹, with 67% of its kinetic energy on O (23% on O4 and 23% on O2) and 23% on P. A mode can be low because its atoms are heavy, so these shares needn't show which atom is held most loosely.", "A separate calculation of its harmonic spectrum, by frozen waves, found no imaginary mode at its own wavevectors."]}, "run_times": {"this_property": ["Drawing of randomly displaced supercells: 3 s on 4 vCPUs (AMD EPYC).", "r²SCAN single point, 58 runs: from 6 s (120 atoms, 2 k-points) to 20 s (120 atoms, 6 k-points) on 16 vCPUs (AMD EPYC), summing to 11 min.", "r²SCAN single point, 16 runs: from 12 s (72 atoms, 4 k-points) to 17 s (120 atoms, 1 k-point) on 4 vCPUs (AMD EPYC), summing to 3.9 min.", "r²SCAN DFPT permittivity and Born charges with their ground state (24 atoms, 30 k-points, further k-points of its own for the field's response): 14 s on 16 vCPUs (AMD EPYC).", "phono3py and our own script, phonon Boltzmann transport with three-phonon scattering and randomly sampled four-phonon processes, after a fit of force constants to given forces (24 atoms, 250 three-phonon q-points): 24 min on 16 vCPUs (Intel Xeon).", "Together these used 9.6 vCPU-hours."]}}